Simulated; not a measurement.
{"formula": "Mg8Au2Ga", "space_group": "C2/m", "property": "plasma frequency and Fermi velocity", "method": {"name": "r²SCAN", "program": "The DFT code and BoltzTraP2 26.3.1", "known_error": "In our tests on 28 metals, its plasma frequencies missed the measured ones by 13% in the median and were mostly too high, most of all in the magnets Fe and FeSn, at 1.7 and 2.6 times the measured."}, "notes": ["BoltzTraP2 interpolated the bands from 6344 irreducible k-points. The sums over the Fermi surface are at 300 K, without spin–orbit coupling. The plasma frequency is Drude's, unscreened. All electrons are taken to have one mean free path λ, which isn't calculated. Correlations that make electrons heavier are left out."], "structure": {"cell": {"a": 15.653, "b": 4.57, "c": 6.683, "beta": 113.84}, "sites": [["Mg", "4i", 0.1029, 0, 0.4481], ["Mg", "4i", 0.1707, 0, 0.9383], ["Mg", "4i", 0.3088, 0, 0.722], ["Mg", "4i", 0.4772, 0, 0.2326], ["Au", "4i", 0.3232, 0, 0.3259], ["Ga", "2a", 0, 0, 0]], "relaxed_in": "r²SCAN", "starting_structure": "a calculated one from the Alexandria database"}, "values": {"plasma_frequency_eV": 5.74, "rms_fermi_velocity_1e5_m_per_s": 9.0, "resistivity_times_mean_free_path_1e-16_ohm_m2": 14.0, "lowest_plasma_frequency_eV": 5.45, "highest_plasma_frequency_eV": 6.16, "resistivity_times_mean_free_path_along_best_axis_1e-16_ohm_m2": 12.2, "resistivity_times_mean_free_path_along_worst_axis_1e-16_ohm_m2": 15.8}, "ground_state": {"method": "r²SCAN", "program": "dft", "energy_above_hull_meV_per_atom": 30, "magnetic_order": "none"}, "notes_on_the_results": {"notes": ["The plasma frequency is 6.16 eV along b, 5.57 at 4° from the normal to the ab plane and 5.45 at 4° from a, with a root mean square of 5.74. On their own k-mesh, these sums have 0.31 states per eV and atom at the Fermi level.", "The resistivity times λ is 12.2 × 10⁻¹⁶ Ω m² along b, 14.6 at 9° from the normal to the ab plane and 15.8 at 9° from a, with a harmonic mean of 14.0."]}, "run_times": {"this_property": ["r²SCAN single point with band energies, 13 runs (11 atoms, 192 k-points): from 12 s (bands at 102 k-points) to 46 s (bands at 1,586 k-points) on 16 vCPUs (AMD EPYC), summing to 5.8 min.", "BoltzTraP2, band interpolation and Boltzmann transport, 4 runs (11 atoms): from 8 s (7 bands, 102 irreducible k-points) to 25 s (8 bands, 2,071 irreducible k-points) on 4 vCPUs (AMD EPYC), summing to 53 s.", "BoltzTraP2, band interpolation and Boltzmann transport (11 atoms, 8 bands, 6,344 irreducible k-points): 2.0 min on 32 vCPUs (AMD EPYC).", "Together these used 2.7 vCPU-hours."]}}